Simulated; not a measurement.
{"formula": "KEuGeS4", "space_group": "P2_1", "property": "relaxed structure and ground state", "method": {"name": "rev-vdW-DF2", "program": "VASP 6.6.1", "in_general": "The crystal is relaxed with density functional theory in VASP, a plane-wave PAW code, using rev-vdW-DF2, a nonlocal van der Waals functional, with spin. DFT starts from a learned potential's guess (PET-MAD or PET-OMat) where that lies near the starting structure, and from the starting structure too where the guess goes far. A few collinear magnetic orders are tried wherever a moment survives, and the relaxation keeps the starting symmetry unless such an order lowers it. All this is at 0 K, for perfectly ordered crystals, without zero-point energy, spin–orbit coupling or a Hubbard U. VASP gives the energies, forces and stresses, and our own optimiser moves the atoms and the cell, with the stress corrected for the finite cutoff.", "caveats": ["The ground state's runs didn't search the filling of the open d or f shell, so a state of lower energy, perhaps with a gap, may have been missed."]}, "notes": ["Eu's 4f electrons are in the valence. Functionals often place such levels poorly, and we haven't tested rev-vdW-DF2 on them."], "caution": "Some of these results are doubtful; see the notes after them.", "values": {"volume_Å3_per_atom": 25.47, "density_g_per_cm3": 3.65, "formation_energy_eV_per_atom": -1.189, "band_gap_eV": 0.0, "magnetic_order": "ferromagnetic", "net_spin_moment_μB_per_formula_unit": 6.08, "largest_atomic_spin_moment_μB": 6.4}, "structure": {"cell": {"a": 6.663, "b": 6.508, "c": 8.64, "beta": 107.89}, "sites": [["K", "2a", 0.2315, 0, 0.4361], ["Eu", "2a", 0.2673, 0.9757, 0.9436], ["Ge", "2a", 0.2773, 0.5124, 0.1842], ["S", "2a", 0.0774, 0.5591, 0.9271], ["S", "2a", 0.0819, 0.5164, 0.348], ["S", "2a", 0.4738, 0.257, 0.7689], ["S", "2a", 0.4878, 0.2374, 0.218]], "relaxed_in": "rev-vdW-DF2", "starting_structure": "a measured one from the Crystallography Open Database", "before_relaxation": {"space_group": "P2_1", "cell": {"a": 6.51, "b": 6.649, "c": 8.603, "beta": 107.8}, "sites": [["K", "2a", 0.2329, 0, 0.4361], ["Eu", "2a", 0.2698, 0.9822, 0.9475], ["Ge", "2a", 0.2792, 0.5165, 0.1792], ["S", "2a", 0.0729, 0.5746, 0.927], ["S", "2a", 0.0792, 0.5187, 0.3411], ["S", "2a", 0.4741, 0.2554, 0.7753], ["S", "2a", 0.4843, 0.2459, 0.2084]]}}, "measured": ["Measured at 167 K: a = 6.510 Å, b = 6.649 Å, c = 8.603 Å and β = 107.80° (Evenson and Dorhout, Inorganic Chemistry, 2001; COD 4319635). The relaxed volume is 0.6% larger. In the measured cell, the relaxed fractional coordinates put every atom within 0.09 Å of its measured place."], "notes_on_the_results": {"notes": ["Relaxed KEuGeS₄: space group P2_1, 14 atoms in the primitive cell, 25.47 Å³ per atom, 3.65 g/cm³", "Neighbours: K has 8 S at 3.20 to 3.52 Å. Eu has 7 S at 2.87 to 2.98 Å. Ge has 4 S (1 at 2.20, 1 at 2.23 and 2 at 2.24 Å) [GeS₄ tetrahedron, angles 98 to 115°]. S1 has 1 Ge at 2.23 Å, 2 Eu at 2.90 and 2.98 Å and 1 K at 3.20 Å. S2 has 1 Ge at 2.20 Å, 1 Eu at 2.87 Å and 3 K (1 at 3.20, 1 at 3.32 and 1 at 3.52 Å). S3 and S4 have 1 Ge at 2.24 Å, 2 Eu at 2.90 to 2.97 Å and 2 K at 3.29 to 3.45 Å. The shortest Eu–Ge distance is 3.46 Å and K–Ge 3.86 Å.", "Formation energy: −1.189 eV per atom, from bcc K (space group Im-3m), bcc Eu (space group Im-3m, antiferromagnetic in rev-vdW-DF2), Ge (space group Fd-3m) and orthorhombic S₈ (space group Fddd).", "A moment of about 6 μB marks Eu as trivalent, or nearly so. The real trivalent ion has no moment in its ground state, since its orbital moment, which is left out here, cancels its spin. Functionals also tend to put its one empty majority-spin 4f level too low, which can make a gap far too narrow.", "Magnetism: undecided, since the lowest states are too close to rank with confidence. One has opposed spins and no net moment, and the results here are for another, which is ferromagnetic, with a net moment of 6.08 μB per formula unit (μ₀M = 0.397 T). The moments within atomic spheres, whose radii are about 0.4 of each atom's shortest bond and so grow with it, are Eu 6.40, S1 −0.06, S2 −0.04, S3 −0.09, S4 −0.09 μB.", "This is the lowest state found from 11 collinear starts. On the structure relaxed from parallel spins, rougher runs with fewer k-points give the states these energies in meV per Eu, by the share of Eu–Eu pairs that are opposed: parallel, 0; none at 4.39 Å, none at 5.13 Å and all at 8.08 Å, +2.8; 1/4 at 4.39 Å, 1/4 at 5.13 Å and 1/4 at 8.08 Å, +6.6; none at 4.39 Å, all at 5.13 Å and none at 8.08 Å, +10.8; all at 4.39 Å, none at 5.13 Å and all at 8.08 Å, +17.9. With the full k-points, and relaxed only where that promised a gain, the best other state lies 3.0 meV per Eu higher. The list leaves out further states, from +12.8 up.", "Band gap (rev-vdW-DF2): none, so it is a metal. The density of states at the Fermi level, averaged over about 0.1 eV, is 1.00 per eV per atom. Its spin polarisation is 88%, in favour of the majority spin. It isn't a half-metal: the minority spin has a gap of 2.30 eV, but the Fermi level lies 0.10 eV below it."], "on_the_method": {"caveats": ["A moment of about 6 μB marks Eu as trivalent, or nearly so. The real trivalent ion has no moment in its ground state, since its orbital moment, which is left out here, cancels its spin. Functionals also tend to put its one empty majority-spin 4f level too low, which can make a gap far too narrow."]}}, "run_times": {"this_calculation": ["VASP, rev-vdW-DF2 single point, 10 runs (14 atoms, spin-polarised): from 2.8 min (18 k-points, light settings) to 16 min (192 k-points) on 16 vCPUs, summing to 57 min.", "VASP, rev-vdW-DF2 single point, 11 runs (spin-polarised): from 4.8 min (28 atoms, 36 k-points, light settings) to 3.6 h (56 atoms, 48 k-points) on 32 vCPUs, summing to 5.9 h.", "The learned potential PET-OMat, finite-difference Hessian to precondition DFT's relaxation, 2 runs: 8 s (14 atoms) and 50 s (56 atoms) on 4 vCPUs (AMD EPYC).", "VASP, rev-vdW-DF2 relaxation (14 atoms, 60 k-points, spin-polarised, 5 steps): 38 min on 16 vCPUs (Intel Xeon).", "VASP, rev-vdW-DF2 relaxation, unfinished (56 atoms, 18 k-points, spin-polarised): 5.0 h on 32 vCPUs (Intel Xeon).", "VASP, rev-vdW-DF2 single point with band energies (14 atoms, 192 k-points, bands at 179 k-points, spin-polarised): 31 min on 16 vCPUs (AMD EPYC).", "Together these used 383 vCPU-hours."]}}